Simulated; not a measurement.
{"formula": "AgGaO2", "space_group": "I-42d", "property": "lattice thermal conductivity", "of": {"temperature_K": 300}, "method": {"name": "the phonons' Boltzmann equation with three-phonon, four-phonon and isotope scattering, and wave-like tunnelling between branches, on forces from r²SCAN", "program": "The DFT code, phono3py 4.13 and FourPhonon 1.3, with our own scripts for the force constants", "known_error": "In our tests near 300 K, some in PBEsol, crystals that were too anharmonic for this method or had imaginary modes came out at 0.3 to 4 times the measured value."}, "notes": ["The crystal is taken as perfectly ordered, and any mixing of its elements on one kind of site, as in a solid solution, would usually lower the conductivity, and greatly if their masses differ widely.", "Wavevectors q are in the reciprocal axes of the conventional cell.", "The remaining notes are on the crystal's structure and ground state.", "r²SCAN puts Cu's and Ag's filled d levels too high, so such a compound's gap is typically 0.8 to 1.5 eV too narrow, and can close."], "caution": "Some of these results are doubtful; see the notes after them.", "structure": {"cell": {"a": 5.113, "c": 8.275}, "sites": [["Ag", "4a", 0, 0, 0], ["Ga", "4b", 0, 0, 0.5], ["O", "8d", 0.3373, 0.25, 0.125]], "relaxed_in": "r²SCAN", "starting_structure": "a calculated one from the Open Quantum Materials Database"}, "values": {"conductivity_W_per_m_K": null}, "ground_state": {"method": "r²SCAN", "program": "dft", "energy_above_hull_meV_per_atom": 88, "magnetic_order": "none"}, "notes_on_the_results": {"notes": ["The conductivity isn't settled, since at 300 K the calculated widths of its phonons are on average 8.0% of their frequencies, and we trust this perturbation theory only up to 8%. Without four-phonon scattering, whose calculated rates are unsure once they are so high, the mean width would be 5.3%. The fitted force constants give no imaginary phonon.", "The solution itself came to 0.85 W/(m K), as a mean over directions. That and the figures below may be far off, and count as no values. In our tests, crystals that were too anharmonic mostly came out at 0.4 to 0.9 times their measured conductivities, but CuI at 4 times. The force constants were fitted to the forces in 140 randomly displaced supercells, with Born charges found by perturbation theory with r²SCAN.", "By direction, the solution came to 0.90 W/(m K) in the plane of a and b, and 0.75 along c.", "The heat capacity is 2.47 MJ/(m³ K). In displacements as large as classical thermal motion's, the cubic forces are 21% of the harmonic ones. The strongest bonds set that figure, which says little of a loosely held atom. Over all the modes, most of which carry little heat, the phonons' widths are on average 8.0% of their frequencies, and would be 5.3% without four-phonon scattering. Four-phonon collisions make 42% of the scattering of those that carry the heat.", "Half of the heat is carried by phonons below 72 cm⁻¹, and nine tenths below 246, in a spectrum that reaches 750 and whose widest gap runs from 522 to 672. Half is carried by free paths of over 1.6 nm, in modes that hold 5.8% of the heat capacity. Half is carried by phonons that are faster than 1.6 km/s, and half by those that live longer than 1.0 ps. These medians follow whichever modes still carry the heat, so more scattering can raise them.", "By frequency, in steps of 50 cm⁻¹ from zero, the shares of the heat are 32, 28, 15, 8, 7, 4 and 2%, with 4% above 350. By branch, counted from the lowest at each wavevector, the first 6 carry 15, 10, 12, 5, 8 and 7%, and the other 18 together 43%.", "These are the 8 modes with the largest shares of the heat on this mesh of 1,134 wavevectors, each with its number of equivalent wavevectors, its frequency, speed and lifetime, and their joint share: branch 1 at q = (1/9, 0, 0), ×4, 8 cm⁻¹, 2.0 km/s, 9.6 ps, 1.9%; branch 3 at q = (1/9, 0, 0), ×4, 33 cm⁻¹, 3.7 km/s, 2.7 ps, 1.9%; branch 3 at q = (0, 0, 1/7), ×2, 24 cm⁻¹, 3.9 km/s, 7.1 ps, 1.9%; branch 3 at q = (1/9, 0, 1/7), ×8, 37 cm⁻¹, 3.1 km/s, 1.8 ps, 1.4%; branch 1 at q = (1/9, 0, 1/7), ×8, 12 cm⁻¹, 1.2 km/s, 9.8 ps, 1.1%; branch 2 at q = (1/9, 0, 1/7), ×8, 19 cm⁻¹, 1.9 km/s, 3.6 ps, 1.0%; branch 1 at q = (1/9, 1/9, 2/7), ×8, 23 cm⁻¹, 1.8 km/s, 4.6 ps, 0.9%; branch 2 at q = (1/9, 0, 0), ×4, 13 cm⁻¹, 1.6 km/s, 6.6 ps, 0.9%. The modes nearest Γ also stand for the longer waves that the mesh misses, so their shares, and those of the lowest frequencies, depend on the mesh. The four-phonon rates are sampled at random, so the lifetime and share of a mode that is scattered mostly that way can be far off.", "It would be 85% higher without four-phonon scattering, the same with one isotope of each element, and the same by relaxation times, which treat every collision as resisting the flow. The rise without four-phonon scattering is more than those collisions' share suggests, partly since it rests on modes with little other scattering, which are sampled coarsely. Tunnelling between modes gives 35% of it, or 0.30 W/(m K), which is left out of the shares of the heat above. Our own correction for the longest sound waves, which phono3py's mesh samples poorly, gives 3% of the conductivity. In grains of 100 nm, whose walls scatter every phonon, it is 0.83 W/(m K), or 98% as much. That includes 0.30 W/(m K) of tunnelling, which was calculated again with the walls' scattering added to the modes' widths. Of the heat in those grains, tunnelling aside, half is carried below 72 cm⁻¹ and nine tenths below 251, and the lowest three branches carry 36%. With tunnelling, the conductivity within such a grain is 0.88 W/(m K) along a, 0.88 along b and 0.73 along c. Tunnelling isn't calculated again for the mean values without four-phonon scattering and with one isotope of each element, but is held at 0.30 W/(m K).", "By the fitted force constants, the lowest optical mode at Γ is 49 cm⁻¹, moving the atoms mostly along c, with 98% of its kinetic energy on Ag; and the lowest mode of the waves that double the cell, at q = (1/2, 0, 1/2), is 22 cm⁻¹, moving the atoms mostly along c, with 73% of its kinetic energy on Ag and 18% on Ga. Under 40 cm⁻¹ the fit can be off by tens of cm⁻¹, and can hide a weak instability. A mode can be low because its atoms are heavy, so these shares needn't show which atom is held most loosely.", "At 300 K its phonons are strongly damped. Heat then also shifts their frequencies, which is left out, and can change the value by a third or more.", "A separate calculation of its harmonic spectrum, by frozen waves, found no imaginary mode at its own wavevectors.", "The remaining notes are on the crystal's structure and ground state.", "The crystal lies 88 meV per atom above another structure of this formula, one from the Materials Project in space group P6_3/mmc."]}, "run_times": {"this_property": ["Drawing of randomly displaced supercells: 1 s on 4 vCPUs (AMD EPYC).", "r²SCAN single point, 144 runs: from 9 s (24 atoms, 45 k-points) to 33 s (40 atoms, 84 k-points) on 16 vCPUs, summing to 41 min.", "r²SCAN DFPT permittivity and Born charges with their ground state (8 atoms, 400 k-points, further k-points of its own for the field's response): 40 s on 16 vCPUs (AMD EPYC).", "phono3py and FourPhonon, phonon Boltzmann transport with three-phonon scattering and randomly sampled four-phonon processes, after a fit of force constants to given forces (8 atoms, 1,134 three-phonon q-points): 3.0 min on 16 vCPUs (AMD EPYC).", "Together these used 12 vCPU-hours."]}}